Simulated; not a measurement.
{"formula": "BaMnSb2", "space_group": "I4/mmm", "property": "phonon spectrum", "method": {"name": "harmonic phonons by finite displacements in r²SCAN+rVV10", "program": "Our DFT code for the forces and phonopy 4.13 for the interpolation, with our own scripts for the force constants and sums", "known_error": "In our tests of r²SCAN, 11 of 136 crystals with a measured structure had an imaginary mode, and in 7 crystals whose lowest mode was at 20i to 73i cm⁻¹, VASP's lay within 9 cm⁻¹ of it."}, "notes": ["The force constants are from frozen waves at 4 distinct wavevectors, on a superlattice that is at least 8 Å across.", "The electrons are smeared by 0.15 eV, which weakens any anomaly that comes from the Fermi surface.", "The zone's boundary is listed only where a wave doubles the cell.", "The k-points can move a metal's low modes far: in our tests a denser mesh raised one by half in one metal, and made a large imaginary one real in another.", "The dispersion's lines are in the reciprocal axes of the conventional cell, and run from Γ up to the wave that doubles the primitive cell. A point with * is interpolated, which is least sure for the lowest branches, and can make a real mode imaginary. On a superlattice under 10 Å across, a low mode with * can be off by half or more, as one was in our test of HfVGe.", "A negative frequency is an imaginary one.", "Wavevectors q are in the reciprocal axes of the conventional cell.", "The values leave out spin–orbit coupling.", "The remaining notes are on the crystal's structure and ground state.", "A real form can lie above another if it is made at high pressure or temperature. DFT can also misrank two forms, as r²SCAN puts rutile above anatase, and hcp Co above bcc.", "r²SCAN+rVV10 can give a metal moments that are too large, or that the real one lacks, and can choose the wrong order."], "caution": "Some of these results are doubtful; see the notes after them.", "structure": {"cell": {"a": 4.45, "c": 24.532}, "sites": [["Ba", "4e", 0, 0, 0.1131], ["Mn", "4d", 0, 0.5, 0.25], ["Sb", "4c", 0, 0.5, 0], ["Sb", "4e", 0, 0, 0.3163]], "relaxed_in": "r²SCAN+rVV10", "starting_structure": "a calculated one from the Materials Project"}, "values": {"has_imaginary_modes": true, "most_imaginary_frequency_cm-1": -132, "most_imaginary_at": "Γ", "highest_frequency_cm-1": 212, "optical_frequencies_at_gamma_cm-1": [-132, -132, 53, 53, 60, 60, 66, 76, 91, 91, 95, 95, 104, 128, 132, 160, 181, 181, 184, 184, 212], "frequencies_at_zone_boundary_cm-1": {"q = (0, 0, 1)": [-132, -132, 28, 28, 31, 31, 40, 45, 71, 71, 76, 86, 86, 97, 97, 97, 124, 145, 160, 181, 181, 184, 184, 212], "q = (1/2, 1/2, 0)": [43, 44, 60, 63, 74, 78, 80, 81, 82, 82, 89, 90, 99, 101, 107, 111, 132, 132, 151, 151, 183, 183, 201, 201], "q = (1/2, 0, 1/2)": [53, 56, 66, 66, 72, 73, 74, 75, 84, 93, 102, 107, 111, 113, 115, 124, 124, 128, 168, 168, 181, 181, 198, 198]}, "dispersion_cm-1": {"(ζ, 0, 0)": {"ζ = 0": [-132, -132, 0, 0, 0, 53, 53, 60, 60, 66, 76, 91, 91, 95, 95, 104, 128, 132, 160, 181, 181, 184, 184, 212], "ζ = 1/4*": [-77, -69, 38, 45, 49, 61, 64, 76, 77, 79, 89, 97, 99, 101, 104, 114, 122, 128, 157, 180, 181, 183, 190, 206], "ζ = 1/2*": [52, 60, 62, 66, 72, 73, 74, 79, 81, 93, 102, 107, 111, 114, 115, 123, 124, 128, 168, 168, 181, 181, 198, 198], "ζ = 3/4*": [-76, -69, 38, 44, 47, 59, 71, 74, 82, 83, 86, 89, 93, 102, 105, 111, 127, 132, 157, 180, 181, 183, 190, 206], "ζ = 1": [-132, -132, 28, 28, 31, 31, 40, 45, 71, 71, 76, 86, 86, 97, 97, 97, 124, 145, 160, 181, 181, 184, 184, 212]}, "(ζ, ζ, 0)": {"ζ = 0": [-132, -132, 0, 0, 0, 53, 53, 60, 60, 66, 76, 91, 91, 95, 95, 104, 128, 132, 160, 181, 181, 184, 184, 212], "ζ = 1/8*": [-106, -105, 28, 38, 48, 51, 63, 66, 72, 81, 82, 92, 93, 96, 100, 108, 124, 129, 156, 181, 184, 184, 185, 208], "ζ = 1/4*": [-27, -19, 51, 53, 60, 65, 66, 85, 87, 89, 92, 93, 97, 106, 110, 116, 118, 126, 151, 172, 187, 187, 191, 202], "ζ = 3/8*": [50, 55, 58, 64, 71, 71, 75, 81, 85, 90, 96, 96, 99, 100, 110, 114, 124, 129, 150, 160, 185, 185, 198, 200], "ζ = 1/2": [43, 44, 60, 63, 74, 78, 80, 81, 82, 82, 89, 90, 99, 101, 107, 111, 132, 132, 151, 151, 183, 183, 201, 201]}, "(0, 0, ζ)": {"ζ = 0": [-132, -132, 0, 0, 0, 53, 53, 60, 60, 66, 76, 91, 91, 95, 95, 104, 128, 132, 160, 181, 181, 184, 184, 212], "ζ = 1/4*": [-132, -132, 8, 8, 11, 49, 49, 63, 63, 64, 76, 90, 90, 95, 95, 103, 126, 135, 160, 181, 181, 184, 184, 212], "ζ = 1/2*": [-132, -132, 15, 15, 21, 43, 43, 60, 67, 67, 76, 88, 88, 96, 96, 100, 124, 140, 160, 181, 181, 184, 184, 212], "ζ = 3/4*": [-132, -132, 22, 22, 32, 37, 37, 52, 70, 70, 76, 87, 87, 97, 97, 97, 124, 143, 160, 181, 181, 184, 184, 212], "ζ = 1": [-132, -132, 28, 28, 31, 31, 40, 45, 71, 71, 76, 86, 86, 97, 97, 97, 124, 145, 160, 181, 181, 184, 184, 212]}}, "density_of_states": {"bin_width_cm-1": 20, "percent_of_modes": [0, 2, 11, 18, 18, 15, 8, 4, 3, 15, 3], "percent_imaginary": 3.1}, "mean_frequency_cm-1": null, "zero_point_energy_meV_per_atom": null, "vibrational_entropy_J_per_K_mol_atoms": null, "isochoric_heat_capacity_J_per_K_mol_atoms": null}, "ground_state": {"method": "r²SCAN+rVV10", "program": "our DFT code", "energy_above_hull_meV_per_atom": 10, "magnetic_order": "antiferromagnetic"}, "notes_on_the_results": {"notes": ["The imaginary modes weren't calculated again with more k-points, although too few can make one where the bands are steep.", "There are imaginary modes at 2 of the 4 wavevectors that were calculated. The lowest calculated mode is 132i cm⁻¹ at Γ. It has 100% of its kinetic energy on Sb, and moves the atoms mostly perpendicular to c. Sb moves furthest. So in r²SCAN the crystal would distort at 0 K, but that functional can invent such a mode in a magnetic metal. In our test it gave a stable ferromagnet (hcp Co) a mode of about 250i cm⁻¹ in two codes, where PBEsol has a real one at 266 cm⁻¹.", "The sums over the modes don't count as values, since they need every mode to be real. With every imaginary mode, which is 3.1% of all, taken as a real one of the same size, the sums over the zone give a mean frequency of 109 cm⁻¹, a zero-point energy of 20.3 meV per atom, and at 298 K an entropy of 43.8 and a heat capacity of 24.3 J/(K·mol of atoms).", "It's calculated as a metal, without LO–TO splitting, so if the real crystal has a gap, the top of each band of modes may be too low.", "The forces are those of its calculated antiferromagnetic order at 0 K.", "The remaining notes are on the crystal's structure and ground state.", "The crystal lies 10 meV per atom above another structure of this formula, one from our own calculations in space group Imm2.", "The ground state's bands, in r²SCAN+rVV10, touch or overlap only slightly, and that functional can close a real gap."]}, "run_times": {"this_property": ["Our DFT code, r²SCAN+rVV10 single point, 25 runs (spin-polarised): from 23 s (16 atoms, 196 k-points) to 3.6 min (32 atoms, 98 k-points) on 16 vCPUs (AMD EPYC), summing to 55 min.", "phonopy, phonon spectrum and thermal properties from given force constants (8 atoms): 1 s on 4 vCPUs (Intel Xeon).", "phonopy, phonon density of states from given force constants (8 atoms): 1 s on 4 vCPUs (Intel Xeon).", "phonopy, phonon dispersion from given force constants (8 atoms): 1 s on 4 vCPUs (Intel Xeon).", "Together these used 15 vCPU-hours."]}}